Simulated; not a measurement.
{"series": "on α-cristobalite SiO₂(101) with 4.9 single silanols per nm²: H₂O replaces one F of grafted WF₆ after another", "what_changes": "the number of ligands already replaced", "about": "These values are gathered from the members' own records, and the series may have further members that aren't given here. A pair of members is compared in the methods that have both. The methods disagree on it if two put it in opposite orders, each by more than any stated margin, and it's otherwise too close to tell if one is within that margin. Signs are counted likewise. A percentage is null where the mean size is within the margin. Agreement between methods doesn't show that they're right.", "quantities": [{"quantity": "the barrier from the lowest earlier minimum on the surface to the saddle, in eV", "methods_and_checks": ["Plane-wave PAW DFT on slabs in VASP 6.6.1, with no zero-point terms. A learned potential proposed the structures, r²SCAN+rVV10 converged them, and any other method is a single point on those. This sort of step missed our check against measurements. Against 4 measured apparent activation energies, of silanes with silica's OH and of water with Al–CH₃, with zero-point terms added, r²SCAN+rVV10 was off by 0.27 eV on average (31% of their mean size), and too low in 2. On the same structures the error was 0.26 eV (30%) in HSE06-D3(BJ), 0.28 eV (33%) in rev-vdW-DF2, 0.48 eV (56%) in RPBE. Of 5 differences over 0.3 eV between those cases, r²SCAN+rVV10 had the right sign in 3, and was off by 0.45 eV (55%) on average. One reference was measured in supercritical CO₂, and one is our slope through two measured rates. No barrier of a metal precursor, or on a nitride, was checked. As a rough test of energies, one molecule's ligand exchanges in r²SCAN+rVV10 released this share of a whole cycle's measured heat, which includes the film's condensation: 72% for Al₂O₃. These checks, and any counts of repeated searches, are from calculations in our DFT code, another code. On our DFT code's structures for 81 cases, VASP's barriers and energies differed from that code's by a mean 0.016 eV in r²SCAN+rVV10 (1.4% of their mean size), by 0.009 eV or less in HSE06-D3(BJ) and RPBE (under 1%), and by 0.031 eV in rev-vdW-DF2 (3%). In the 38 quickest of 64 cases that were repeated whole, r²SCAN+rVV10's values differed by a median 0.013 eV (1%). But three of those searches ended with another path or site, and had values up to fourfold, or 1.5 eV, apart. RPBE has no dispersion term, so can put a state that dispersion binds, as it does a large adsorbed molecule, far too high. The methods' agreement is therefore also counted without it. A value “on a cluster” is a hybrid's on the slab, corrected to the named method on a cluster that is cut from it, and so isn't independent of that hybrid's."], "members": [{"member": "1", "r²SCAN+rVV10": 1.23, "HSE06-D3(BJ)": 1.36, "rev-vdW-DF2": 1.23, "RPBE": 1.32, "ωB97M-V on a cluster": 1.38}, {"member": "2", "note": "Its own record lists a doubt.", "r²SCAN+rVV10": 1.04, "HSE06-D3(BJ)": 1.19, "rev-vdW-DF2": 1.03, "RPBE": 1.14, "ωB97M-V on a cluster": 1.2}], "agreement": {"margin": 0.03, "all methods but RPBE and ωB97M-V on a cluster": {"on_each_member's_sign": {"agree": 2, "disagree": 0}, "on_each_pair's_order": {"agree": 1, "disagree": 0}}, "all methods": {"on_each_member's_sign": {"agree": 2, "disagree": 0}, "on_each_pair's_order": {"agree": 1, "disagree": 0}}, "HSE06-D3(BJ) against r²SCAN+rVV10": {"on_each_member's_sign": {"agree": 2, "disagree": 0}, "on_each_pair's_order": {"agree": 1, "disagree": 0}, "mean_difference": 0.14, "mean_absolute_difference_as_percent_of_the_mean_size": 12.3, "mean_absolute_difference_in_changes_between_members_as_percent_of_their_mean_size": 10.5}, "rev-vdW-DF2 against r²SCAN+rVV10": {"on_each_member's_sign": {"agree": 2, "disagree": 0}, "on_each_pair's_order": {"agree": 1, "disagree": 0}, "mean_difference": -0.005, "mean_absolute_difference_as_percent_of_the_mean_size": 0.4, "mean_absolute_difference_in_changes_between_members_as_percent_of_their_mean_size": 5.3}, "RPBE against r²SCAN+rVV10": {"on_each_member's_sign": {"agree": 2, "disagree": 0}, "on_each_pair's_order": {"agree": 1, "disagree": 0}, "mean_difference": 0.095, "mean_absolute_difference_as_percent_of_the_mean_size": 8.4, "mean_absolute_difference_in_changes_between_members_as_percent_of_their_mean_size": 5.3}, "ωB97M-V on a cluster against r²SCAN+rVV10": {"on_each_member's_sign": {"agree": 2, "disagree": 0}, "on_each_pair's_order": {"agree": 1, "disagree": 0}, "mean_difference": 0.155, "mean_absolute_difference_as_percent_of_the_mean_size": 13.7, "mean_absolute_difference_in_changes_between_members_as_percent_of_their_mean_size": 5.3}}}, {"quantity": "the largest rise on the whole way from the reactants to the products, any desorption included, in eV", "methods_and_checks": ["Plane-wave PAW DFT on slabs in VASP 6.6.1, with no zero-point terms. A learned potential proposed the structures, r²SCAN+rVV10 converged them, and any other method is a single point on those. This sort of step missed our check against measurements. Against 4 measured apparent activation energies, of silanes with silica's OH and of water with Al–CH₃, with zero-point terms added, r²SCAN+rVV10 was off by 0.27 eV on average (31% of their mean size), and too low in 2. On the same structures the error was 0.26 eV (30%) in HSE06-D3(BJ), 0.28 eV (33%) in rev-vdW-DF2, 0.48 eV (56%) in RPBE. Of 5 differences over 0.3 eV between those cases, r²SCAN+rVV10 had the right sign in 3, and was off by 0.45 eV (55%) on average. One reference was measured in supercritical CO₂, and one is our slope through two measured rates. No barrier of a metal precursor, or on a nitride, was checked. As a rough test of energies, one molecule's ligand exchanges in r²SCAN+rVV10 released this share of a whole cycle's measured heat, which includes the film's condensation: 72% for Al₂O₃. These checks, and any counts of repeated searches, are from calculations in our DFT code, another code. On our DFT code's structures for 81 cases, VASP's barriers and energies differed from that code's by a mean 0.016 eV in r²SCAN+rVV10 (1.4% of their mean size), by 0.009 eV or less in HSE06-D3(BJ) and RPBE (under 1%), and by 0.031 eV in rev-vdW-DF2 (3%). In the 38 quickest of 64 cases that were repeated whole, r²SCAN+rVV10's values differed by a median 0.013 eV (1%). But three of those searches ended with another path or site, and had values up to fourfold, or 1.5 eV, apart. RPBE has no dispersion term, so can put a state that dispersion binds, as it does a large adsorbed molecule, far too high. The methods' agreement is therefore also counted without it. A value “on a cluster” is a hybrid's on the slab, corrected to the named method on a cluster that is cut from it, and so isn't independent of that hybrid's."], "members": [{"member": "1", "r²SCAN+rVV10": 1.23, "HSE06-D3(BJ)": 1.36, "rev-vdW-DF2": 1.23, "RPBE": 1.32, "ωB97M-V on a cluster": 1.38}, {"member": "2", "note": "Its own record lists a doubt.", "r²SCAN+rVV10": 1.23, "HSE06-D3(BJ)": 1.2, "rev-vdW-DF2": 1.17, "RPBE": 1.14, "ωB97M-V on a cluster": 1.22}], "agreement": {"margin": 0.03, "all methods but RPBE and ωB97M-V on a cluster": {"on_each_member's_sign": {"agree": 2, "disagree": 0}, "on_each_pair's_order": {"agree": 0, "disagree": 0, "too_close_to_tell": 1}}, "all methods": {"on_each_member's_sign": {"agree": 2, "disagree": 0}, "on_each_pair's_order": {"agree": 0, "disagree": 0, "too_close_to_tell": 1}}, "HSE06-D3(BJ) against r²SCAN+rVV10": {"on_each_member's_sign": {"agree": 2, "disagree": 0}, "on_each_pair's_order": {"agree": 0, "disagree": 0, "too_close_to_tell": 1}, "mean_difference": 0.05, "mean_absolute_difference_as_percent_of_the_mean_size": 6.5, "mean_absolute_difference_in_changes_between_members_as_percent_of_their_mean_size": null}, "rev-vdW-DF2 against r²SCAN+rVV10": {"on_each_member's_sign": {"agree": 2, "disagree": 0}, "on_each_pair's_order": {"agree": 0, "disagree": 0, "too_close_to_tell": 1}, "mean_difference": -0.03, "mean_absolute_difference_as_percent_of_the_mean_size": 2.4, "mean_absolute_difference_in_changes_between_members_as_percent_of_their_mean_size": null}, "RPBE against r²SCAN+rVV10": {"on_each_member's_sign": {"agree": 2, "disagree": 0}, "on_each_pair's_order": {"agree": 0, "disagree": 0, "too_close_to_tell": 1}, "mean_difference": 0.0, "mean_absolute_difference_as_percent_of_the_mean_size": 7.3, "mean_absolute_difference_in_changes_between_members_as_percent_of_their_mean_size": null}, "ωB97M-V on a cluster against r²SCAN+rVV10": {"on_each_member's_sign": {"agree": 2, "disagree": 0}, "on_each_pair's_order": {"agree": 0, "disagree": 0, "too_close_to_tell": 1}, "mean_difference": 0.07, "mean_absolute_difference_as_percent_of_the_mean_size": 6.5, "mean_absolute_difference_in_changes_between_members_as_percent_of_their_mean_size": null}}}, {"quantity": "the saddle's energy from the gas, in eV", "methods_and_checks": ["Plane-wave PAW DFT on slabs in VASP 6.6.1, with no zero-point terms. A learned potential proposed the structures, r²SCAN+rVV10 converged them, and any other method is a single point on those. This sort of step missed our check against measurements. Against 4 measured apparent activation energies, of silanes with silica's OH and of water with Al–CH₃, with zero-point terms added, r²SCAN+rVV10 was off by 0.27 eV on average (31% of their mean size), and too low in 2. On the same structures the error was 0.26 eV (30%) in HSE06-D3(BJ), 0.28 eV (33%) in rev-vdW-DF2, 0.48 eV (56%) in RPBE. Of 5 differences over 0.3 eV between those cases, r²SCAN+rVV10 had the right sign in 3, and was off by 0.45 eV (55%) on average. One reference was measured in supercritical CO₂, and one is our slope through two measured rates. No barrier of a metal precursor, or on a nitride, was checked. As a rough test of energies, one molecule's ligand exchanges in r²SCAN+rVV10 released this share of a whole cycle's measured heat, which includes the film's condensation: 72% for Al₂O₃. These checks, and any counts of repeated searches, are from calculations in our DFT code, another code. On our DFT code's structures for 81 cases, VASP's barriers and energies differed from that code's by a mean 0.016 eV in r²SCAN+rVV10 (1.4% of their mean size), by 0.009 eV or less in HSE06-D3(BJ) and RPBE (under 1%), and by 0.031 eV in rev-vdW-DF2 (3%). In the 38 quickest of 64 cases that were repeated whole, r²SCAN+rVV10's values differed by a median 0.013 eV (1%). But three of those searches ended with another path or site, and had values up to fourfold, or 1.5 eV, apart. RPBE has no dispersion term, so can put a state that dispersion binds, as it does a large adsorbed molecule, far too high. The methods' agreement is therefore also counted without it. A value “on a cluster” is a hybrid's on the slab, corrected to the named method on a cluster that is cut from it, and so isn't independent of that hybrid's."], "members": [{"member": "1", "r²SCAN+rVV10": 0.37, "HSE06-D3(BJ)": 0.53, "rev-vdW-DF2": 0.41, "RPBE": 0.9, "ωB97M-V on a cluster": 0.56}, {"member": "2", "note": "Its own record lists a doubt.", "r²SCAN+rVV10": 0.2, "HSE06-D3(BJ)": 0.37, "rev-vdW-DF2": 0.22, "RPBE": 0.66, "ωB97M-V on a cluster": 0.38}], "agreement": {"margin": 0.03, "all methods but RPBE and ωB97M-V on a cluster": {"on_each_member's_sign": {"agree": 2, "disagree": 0}, "on_each_pair's_order": {"agree": 1, "disagree": 0}}, "all methods": {"on_each_member's_sign": {"agree": 2, "disagree": 0}, "on_each_pair's_order": {"agree": 1, "disagree": 0}}, "HSE06-D3(BJ) against r²SCAN+rVV10": {"on_each_member's_sign": {"agree": 2, "disagree": 0}, "on_each_pair's_order": {"agree": 1, "disagree": 0}, "mean_difference": 0.165, "mean_absolute_difference_as_percent_of_the_mean_size": 57.9, "mean_absolute_difference_in_changes_between_members_as_percent_of_their_mean_size": 5.9}, "rev-vdW-DF2 against r²SCAN+rVV10": {"on_each_member's_sign": {"agree": 2, "disagree": 0}, "on_each_pair's_order": {"agree": 1, "disagree": 0}, "mean_difference": 0.03, "mean_absolute_difference_as_percent_of_the_mean_size": 10.5, "mean_absolute_difference_in_changes_between_members_as_percent_of_their_mean_size": 11.8}, "RPBE against r²SCAN+rVV10": {"on_each_member's_sign": {"agree": 2, "disagree": 0}, "on_each_pair's_order": {"agree": 1, "disagree": 0}, "mean_difference": 0.495, "mean_absolute_difference_as_percent_of_the_mean_size": 173.7, "mean_absolute_difference_in_changes_between_members_as_percent_of_their_mean_size": 41.2}, "ωB97M-V on a cluster against r²SCAN+rVV10": {"on_each_member's_sign": {"agree": 2, "disagree": 0}, "on_each_pair's_order": {"agree": 1, "disagree": 0}, "mean_difference": 0.185, "mean_absolute_difference_as_percent_of_the_mean_size": 64.9, "mean_absolute_difference_in_changes_between_members_as_percent_of_their_mean_size": 5.9}}}, {"quantity": "the adsorption energy, in eV", "methods_and_checks": ["Plane-wave PAW DFT on slabs in VASP 6.6.1, with no zero-point terms. A learned potential proposed the structures, r²SCAN+rVV10 converged them, and any other method is a single point on those. This sort of step missed our check against measurements. Against 4 measured apparent activation energies, of silanes with silica's OH and of water with Al–CH₃, with zero-point terms added, r²SCAN+rVV10 was off by 0.27 eV on average (31% of their mean size), and too low in 2. On the same structures the error was 0.26 eV (30%) in HSE06-D3(BJ), 0.28 eV (33%) in rev-vdW-DF2, 0.48 eV (56%) in RPBE. Of 5 differences over 0.3 eV between those cases, r²SCAN+rVV10 had the right sign in 3, and was off by 0.45 eV (55%) on average. One reference was measured in supercritical CO₂, and one is our slope through two measured rates. No barrier of a metal precursor, or on a nitride, was checked. As a rough test of energies, one molecule's ligand exchanges in r²SCAN+rVV10 released this share of a whole cycle's measured heat, which includes the film's condensation: 72% for Al₂O₃. These checks, and any counts of repeated searches, are from calculations in our DFT code, another code. On our DFT code's structures for 81 cases, VASP's barriers and energies differed from that code's by a mean 0.016 eV in r²SCAN+rVV10 (1.4% of their mean size), by 0.009 eV or less in HSE06-D3(BJ) and RPBE (under 1%), and by 0.031 eV in rev-vdW-DF2 (3%). In the 38 quickest of 64 cases that were repeated whole, r²SCAN+rVV10's values differed by a median 0.013 eV (1%). But three of those searches ended with another path or site, and had values up to fourfold, or 1.5 eV, apart. RPBE has no dispersion term, so can put a state that dispersion binds, as it does a large adsorbed molecule, far too high. The methods' agreement is therefore also counted without it. A value “on a cluster” is a hybrid's on the slab, corrected to the named method on a cluster that is cut from it, and so isn't independent of that hybrid's."], "members": [{"member": "1", "r²SCAN+rVV10": -0.86, "HSE06-D3(BJ)": -0.83, "rev-vdW-DF2": -0.82, "RPBE": -0.42, "ωB97M-V on a cluster": -0.82}, {"member": "2", "note": "Its own record lists a doubt.", "r²SCAN+rVV10": -0.84, "HSE06-D3(BJ)": -0.82, "rev-vdW-DF2": -0.8, "RPBE": -0.49, "ωB97M-V on a cluster": -0.82}], "agreement": {"margin": 0.03, "all methods but RPBE and ωB97M-V on a cluster": {"on_each_member's_sign": {"agree": 2, "disagree": 0}, "on_each_pair's_order": {"agree": 0, "disagree": 0, "too_close_to_tell": 1}}, "all methods": {"on_each_member's_sign": {"agree": 2, "disagree": 0}, "on_each_pair's_order": {"agree": 0, "disagree": 0, "too_close_to_tell": 1}}, "HSE06-D3(BJ) against r²SCAN+rVV10": {"on_each_member's_sign": {"agree": 2, "disagree": 0}, "on_each_pair's_order": {"agree": 0, "disagree": 0, "too_close_to_tell": 1}, "mean_difference": 0.025, "mean_absolute_difference_as_percent_of_the_mean_size": 2.9, "mean_absolute_difference_in_changes_between_members_as_percent_of_their_mean_size": null}, "rev-vdW-DF2 against r²SCAN+rVV10": {"on_each_member's_sign": {"agree": 2, "disagree": 0}, "on_each_pair's_order": {"agree": 0, "disagree": 0, "too_close_to_tell": 1}, "mean_difference": 0.04, "mean_absolute_difference_as_percent_of_the_mean_size": 4.7, "mean_absolute_difference_in_changes_between_members_as_percent_of_their_mean_size": null}, "RPBE against r²SCAN+rVV10": {"on_each_member's_sign": {"agree": 2, "disagree": 0}, "on_each_pair's_order": {"agree": 0, "disagree": 0, "too_close_to_tell": 1}, "mean_difference": 0.395, "mean_absolute_difference_as_percent_of_the_mean_size": 46.5, "mean_absolute_difference_in_changes_between_members_as_percent_of_their_mean_size": null}, "ωB97M-V on a cluster against r²SCAN+rVV10": {"on_each_member's_sign": {"agree": 2, "disagree": 0}, "on_each_pair's_order": {"agree": 0, "disagree": 0, "too_close_to_tell": 1}, "mean_difference": 0.03, "mean_absolute_difference_as_percent_of_the_mean_size": 3.5, "mean_absolute_difference_in_changes_between_members_as_percent_of_their_mean_size": null}}}, {"quantity": "the reaction energy, in eV", "methods_and_checks": ["Plane-wave PAW DFT on slabs in VASP 6.6.1, with no zero-point terms. A learned potential proposed the structures, r²SCAN+rVV10 converged them, and any other method is a single point on those. This sort of step missed our check against measurements. Against 4 measured apparent activation energies, of silanes with silica's OH and of water with Al–CH₃, with zero-point terms added, r²SCAN+rVV10 was off by 0.27 eV on average (31% of their mean size), and too low in 2. On the same structures the error was 0.26 eV (30%) in HSE06-D3(BJ), 0.28 eV (33%) in rev-vdW-DF2, 0.48 eV (56%) in RPBE. Of 5 differences over 0.3 eV between those cases, r²SCAN+rVV10 had the right sign in 3, and was off by 0.45 eV (55%) on average. One reference was measured in supercritical CO₂, and one is our slope through two measured rates. No barrier of a metal precursor, or on a nitride, was checked. As a rough test of energies, one molecule's ligand exchanges in r²SCAN+rVV10 released this share of a whole cycle's measured heat, which includes the film's condensation: 72% for Al₂O₃. These checks, and any counts of repeated searches, are from calculations in our DFT code, another code. On our DFT code's structures for 81 cases, VASP's barriers and energies differed from that code's by a mean 0.016 eV in r²SCAN+rVV10 (1.4% of their mean size), by 0.009 eV or less in HSE06-D3(BJ) and RPBE (under 1%), and by 0.031 eV in rev-vdW-DF2 (3%). In the 38 quickest of 64 cases that were repeated whole, r²SCAN+rVV10's values differed by a median 0.013 eV (1%). But three of those searches ended with another path or site, and had values up to fourfold, or 1.5 eV, apart. RPBE has no dispersion term, so can put a state that dispersion binds, as it does a large adsorbed molecule, far too high. The methods' agreement is therefore also counted without it. A value “on a cluster” is a hybrid's on the slab, corrected to the named method on a cluster that is cut from it, and so isn't independent of that hybrid's."], "members": [{"member": "1", "r²SCAN+rVV10": 0.24, "HSE06-D3(BJ)": 0.19, "rev-vdW-DF2": 0.23, "RPBE": 0.35}, {"member": "2", "note": "Its own record lists a doubt.", "r²SCAN+rVV10": 0.31, "HSE06-D3(BJ)": 0.3, "rev-vdW-DF2": 0.31, "RPBE": 0.41}], "agreement": {"margin": 0.03, "all methods but RPBE": {"on_each_member's_sign": {"agree": 2, "disagree": 0}, "on_each_pair's_order": {"agree": 1, "disagree": 0}}, "all methods": {"on_each_member's_sign": {"agree": 2, "disagree": 0}, "on_each_pair's_order": {"agree": 1, "disagree": 0}}, "HSE06-D3(BJ) against r²SCAN+rVV10": {"on_each_member's_sign": {"agree": 2, "disagree": 0}, "on_each_pair's_order": {"agree": 1, "disagree": 0}, "mean_difference": -0.03, "mean_absolute_difference_as_percent_of_the_mean_size": 10.9, "mean_absolute_difference_in_changes_between_members_as_percent_of_their_mean_size": 57.1}, "rev-vdW-DF2 against r²SCAN+rVV10": {"on_each_member's_sign": {"agree": 2, "disagree": 0}, "on_each_pair's_order": {"agree": 1, "disagree": 0}, "mean_difference": -0.005, "mean_absolute_difference_as_percent_of_the_mean_size": 1.8, "mean_absolute_difference_in_changes_between_members_as_percent_of_their_mean_size": 14.3}, "RPBE against r²SCAN+rVV10": {"on_each_member's_sign": {"agree": 2, "disagree": 0}, "on_each_pair's_order": {"agree": 1, "disagree": 0}, "mean_difference": 0.105, "mean_absolute_difference_as_percent_of_the_mean_size": 38.2, "mean_absolute_difference_in_changes_between_members_as_percent_of_their_mean_size": 14.3}}}]}